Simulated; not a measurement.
{"formula": "Y2VO5", "space_group": "C2/c", "property": "relaxed structure and formation energy", "method": {"name": "r²SCAN+U (U = 1 eV on V)", "program": "dft", "known_error": "On oxides and halides with a U in our tests, it missed measured formation enthalpies by 0.03 eV per atom and volumes by 1% on average. Its competing phases and elements may have used any of our builds. Put on one zero, their energies agreed within 0.13 meV per atom in nine of ten, but about one magnetic run in fifty ended in another state."}, "notes": ["The hull is built from a list of measured and predicted phases of these elements, in the same method. Most of those were relaxed by a learned potential and then loosely by DFT, which in a few left the potential's cell as it was.", "The energies of the metals with a U, and of O₂, F₂ and Cl₂, each have a shift that is fitted to measured formation enthalpies.", "A label such as Y1 counts that element's sites, in the structure's order.", "A crystal with this formula and space group has been made, but this one began from another, predicted structure, and needn't have the same arrangement of atoms.", "The formation energy is relative to hcp Y (ferromagnetic in r²SCAN, unlike the real metal; the moments lower that metal by about 40 meV per Y atom), V's fitted energy and O₂'s fitted energy.", "Our list of phases has no other structure of this formula, so none was compared.", "In our tests on six oxides and oxyhalides of Ti or V with one d electron, the gap in r²SCAN with a U was 0.1 to 0.7 eV too narrow in three, but about 0.8 too wide in the three whose measured gaps are only 0.1 to 0.2 eV.", "r²SCAN+U can choose the wrong magnetic order, or give one to a crystal that really has none.", "A U can give moments to a compound with one d electron that really has none, as it does the metal SrVO₃, and VO₂, whose ions really pair."], "caution": "Some of these results are doubtful; see the notes after them.", "structure": {"cell": {"a": 15.083, "b": 6.828, "c": 10.261, "beta": 121.76}, "sites": [["Y", "8f", 0.0326, 0.2396, 0.4558], ["Y", "8f", 0.1339, 0.1418, 0.8328], ["V", "8f", 0.1856, 0.4037, 0.3102], ["O", "8f", 0.0202, 0.1036, 0.903], ["O", "8f", 0.0781, 0.485, 0.6473], ["O", "8f", 0.1115, 0.191, 0.3084], ["O", "8f", 0.194, 0.1595, 0.6675], ["O", "8f", 0.2064, 0.4299, 0.9577]], "relaxed_in": "r²SCAN+U (U = 1 eV on V)", "before_relaxation": {"source": "a calculated one from the Open Quantum Materials Database", "space_group": "C2/c", "cell": {"a": 14.927, "b": 6.792, "c": 10.279, "beta": 121.9}, "sites": [["Y", "8f", 0.0323, 0.2415, 0.4546], ["Y", "8f", 0.1328, 0.1454, 0.8304], ["V", "8f", 0.1859, 0.4067, 0.3158], ["O", "8f", 0.0217, 0.1022, 0.9052], ["O", "8f", 0.0738, 0.4763, 0.6522], ["O", "8f", 0.1108, 0.1877, 0.3083], ["O", "8f", 0.1935, 0.1612, 0.6668], ["O", "8f", 0.2023, 0.4319, 0.9665]]}}, "values": {"formation_energy_eV_per_atom": -3.404, "energy_above_hull_meV_per_atom": 68, "band_gap_eV": 1.17, "gap_is_direct": false, "least_direct_gap_eV": 1.2, "density_g_per_cm3": 4.57, "volume_Å3_per_atom": 14.04, "magnetic_order": "ferromagnetic", "kind_of_order_is_decided_in_this_method": false, "net_moment_μB_per_formula_unit": 1.0, "dimensions_of_bonding": 3, "is_polar": false, "nearest_neighbours_Å": {"V–O": 1.76, "Y–O": 2.19}, "neighbours": {"Y1": "7 O at 2.19 to 2.45 Å", "Y2": "7 O (6 at 2.20 to 2.32 and 1 at 2.85 Å)", "V": "4 O at 1.76 to 1.83 Å [VO₄ tetrahedron, angles 95 to 127°]", "O1": "4 Y at 2.19 to 2.39 Å", "O2": "1 V at 1.77 Å and 3 Y (1 at 2.36, 1 at 2.39 and 1 at 2.85 Å)", "O3": "1 V at 1.83 Å and 3 Y (1 at 2.29, 1 at 2.39 and 1 at 2.45 Å)", "O4 and O5": "1 V at 1.76 to 1.78 Å and 2 Y at 2.28 to 2.32 Å"}, "shortest_distances_of_other_pairs_Å": {"Y–V": 3.17, "Y–Y": 3.39, "V–V": 3.92}, "lowest_mixture_of_other_formulas": [{"formula": "YVO4", "space_group": "I4_1/amd", "share_of_atoms": 0.375, "formation_energy_eV_per_atom": -3.222, "structure_is_from": "the Materials Project"}, {"formula": "Y2O3", "space_group": "Ia-3", "share_of_atoms": 0.312, "formation_energy_eV_per_atom": -3.96, "structure_is_from": "the Materials Project"}, {"formula": "YVO3", "space_group": "Pnma", "share_of_atoms": 0.312, "formation_energy_eV_per_atom": -3.285}], "energy_above_that_mixture_meV_per_atom": 68}, "notes_on_the_results": {"notes": ["DFT reaches this structure both by itself and after a learned potential has taken the relaxation's first steps. No distortion of lower symmetry was looked for, except any that an order of spins or orbitals brings, so the crystal may be unstable against one.", "Another state ties with parallel spins, which are shown by convention.", "The lowest orders that were compared lie within 1 meV per magnetic atom of each other, so in this method the crystal would order only below about 10 K, if at all, unless other pairs of spins couple more strongly.", "Through its 7 O, Y1 shares a face with 1 Y, edges with 5 Y and 1 V, and corners with 2 Y and 3 V. Through its 7 O, Y2 shares a face with 1 Y, edges with 4 Y and 1 V, and corners with 2 Y and 3 V. Through its 4 O, V shares edges with 2 Y, and corners with 6 Y.", "The relaxed crystal is itself among the listed phases, one from the Materials Project, and the Materials Project or the COD lists a sample in its space group.", "The magnetic order is undecided, since the lowest states are too close to rank with confidence.", "The gap depends on the order: in r²SCAN+U and on the same k-points, another state, with opposed spins and no net moment, has a gap that is 0.10 eV wider.", "Occupations of the d shells' natural orbitals, out of 1 for each spin, with U = 1 eV on V: V, majority 0.98, 0.34, 0.28 × 2, 0.24 and minority 0.30, 0.26 × 2, 0.20, 0.14.", "The electrons with a U may settle in several states, and this is the lowest that a search found in this cell.", "The band gap is indirect, from a point near k = (0, 0.5, 0) to the zone-boundary point k = (1, 0, 0). Both edges of the gap belong to the majority spin. The least direct gap within one spin lies at a point near k = (0, 0.62, 0). Here k is in the reciprocal axes of the conventional cell."]}, "run_times": {"relaxation_and_ground_state": ["The learned potential PET-OMat, first guess at the structure, which DFT may not use (32 atoms): 11 s on 4 vCPUs (AMD EPYC).", "r²SCAN+U single point, 18 runs (spin-polarised): from 10 s (32 atoms, 24 k-points) to 1.8 min (32 atoms, 96 k-points) on 16 vCPUs, summing to 9.1 min.", "r²SCAN+U single point, 3 runs (32 atoms, light settings): from 14 s (24 k-points) to 29 s (16 k-points, spin-polarised) on 4 vCPUs (AMD EPYC), summing to 69 s.", "r²SCAN+U search for the lowest filling of the orbitals, 3 runs (32 atoms, 12 k-points, spin-polarised, light settings): 40 s to 6.0 min each on 4 vCPUs (AMD EPYC), summing to 7.9 min.", "r²SCAN+U relaxation, 2 runs (32 atoms, spin-polarised, 8 steps): 30 s (24 k-points) and 34 s (18 k-points) on 16 vCPUs (AMD EPYC).", "r²SCAN+U single point with band energies, 3 runs (32 atoms, 96 k-points, spin-polarised): from 34 s (bands at 17 k-points) to 56 s (bands at 69 k-points) on 16 vCPUs (AMD EPYC), summing to 2.1 min.", "Together these used 3.9 vCPU-hours."]}}